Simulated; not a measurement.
{"formula": "ZrSe2S", "space_group": "P2_1/m", "property": "electric field gradients and quadrupole couplings", "method": {"name": "r²SCAN+rVV10", "program": "dft", "known_error": "In our tests on 74 crystals, 83 quadrupole couplings of various elements lay typically 10% from the measured ones, and within 25% four times in five, though small ones can be far off."}, "notes": ["The gradients are for atoms at rest. Vzz is the tensor's principal value of largest size. A coupling is the size of eQVzz/h, for the isotope's tabulated quadrupole moment Q (Stone, IAEA, INDC(NDS)-0833, 2021). A site's number counts its element's sites in the structure's order."], "caution": "The crystal's structure or ground state is in some doubt; see the notes after the results.", "structure": {"cell": {"a": 5.341, "b": 3.728, "c": 9.595, "beta": 100.37}, "sites": [["Zr", "2e", 0.2014, 0.25, 0.342], ["Se", "2e", 0.0626, 0.25, 0.8388], ["Se", "2e", 0.7344, 0.25, 0.4454], ["S", "2e", 0.6404, 0.25, 0.8118]], "relaxed_in": "r²SCAN+rVV10", "starting_structure": "a calculated one from the Open Quantum Materials Database"}, "values": {"sites": {"Zr": {"Vzz_1e21_V_per_m2": 0.86, "asymmetry": 0.03, "isotope": "91Zr", "quadrupole_coupling_size_MHz": 3.65, "highest_NQR_line_MHz": 1.1}, "Se1": {"Vzz_1e21_V_per_m2": 54.0, "asymmetry": 0.07}, "Se2": {"Vzz_1e21_V_per_m2": -3.89, "asymmetry": 0.78}, "S": {"Vzz_1e21_V_per_m2": 20.7, "asymmetry": 0.1, "Vzz_axis": "towards a neighbouring Se", "isotope": "33S", "quadrupole_coupling_size_MHz": 34.7, "highest_NQR_line_MHz": 17.4}}}, "ground_state": {"method": "r²SCAN+rVV10", "program": "dft", "energy_above_hull_meV_per_atom": 45, "magnetic_order": "none"}, "notes_on_the_results": {"notes": ["By Löwdin's projections, S's p orbital along the axis of Vzz holds 1.12 electrons, and the two across it 1.62 each on average. These counts move charge from anions to cations, so they compare only between sites with like neighbours, and to about 0.03 electron. In our tests such counts followed large changes of a gradient, but not always those of about 10%.", "The remaining notes are on the crystal's structure and ground state.", "The crystal lies 45 meV per atom above another structure of this formula, one from OQMD in space group P2_1/m too but with its atoms arranged differently.", "At its size, the gap in r²SCAN+rVV10 is typically 20 to 40% too narrow, by our tests, and can be under half the real one."]}, "run_times": {"this_property": ["r²SCAN+rVV10 single point with electric field gradients (8 atoms, 210 k-points): 21 s on 4 vCPUs (AMD EPYC).", "r²SCAN+rVV10 single point (8 atoms, 210 k-points): 31 s on 4 vCPUs (AMD EPYC).", "Together these used 3.5 vCPU-minutes."]}}